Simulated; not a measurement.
{"formula": "Na2HfGeSe4", "space_group": "P2/m", "property": "band gap", "method": {"name": "HSE06, without phonons or spin–orbit coupling, but for the values that name the coupling", "program": "dft", "known_error": "In our tests on 27 semiconductors to which it gave under 1 eV, HSE06 missed the measured gap by 0.2 eV on average."}, "notes": ["The change that spin–orbit coupling makes to the gap is from HSE06 made self-consistent with it.", "Coordinates of k are in the reciprocal axes of the conventional cell."], "values": {"band_gap_eV": 0.93, "gap_type": "indirect", "valence_top_at": "zone-boundary point k = (0.5, 0, 0)", "conduction_bottom_at": "Γ", "least_direct_gap_eV": 1.05, "least_direct_gap_at": "zone-boundary point k = (0.5, 0, −0.5)", "band_gap_with_spin_orbit_eV": 0.92, "least_direct_gap_with_spin_orbit_eV": 1.04}, "structure": {"cell": {"a": 6.963, "b": 3.947, "c": 7.165, "beta": 107.78}, "sites": [["Na", "1a", 0, 0, 0], ["Na", "1e", 0.5, 0.5, 0], ["Hf", "1f", 0, 0.5, 0.5], ["Ge", "1g", 0.5, 0, 0.5], ["Se", "2m", 0.2304, 0, 0.7174], ["Se", "2n", 0.246, 0.5, 0.28]], "relaxed_in": "r²SCAN", "starting_structure": "a calculated one from the Alexandria database"}, "ground_state": {"method": "r²SCAN", "program": "dft", "energy_above_hull_meV_per_atom": 43, "band_gap_eV": 0.56, "band_gap_with_spin_orbit_eV": 0.55, "magnetic_order": "none"}, "run_times": {"this_property": ["HSE06 single point with band energies, 2 runs (8 atoms): 8 s (30 k-points, bands at 2 k-points) and 11 s (80 k-points, bands at 3 k-points) on 16 vCPUs (AMD EPYC).", "HSE06+SOC single point with band energies (8 atoms, 30 k-points, bands at 2 k-points): 65 s on 16 vCPUs (AMD EPYC).", "Together these used 22 vCPU-minutes."]}}